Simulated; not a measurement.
{"formula": "Sr2CaIn2As4", "space_group": "C2/m", "property": "spin–orbit splittings at the band edges", "method": {"name": "r²SCAN with spin–orbit coupling", "program": "dft", "known_error": "In our tests on 11 semiconductors with no atom heavier than tellurium, r²SCAN's split-off energies were typically 5% under the measured ones (in Carrier and Wei, arXiv:cond-mat/0403409), while its gaps are usually too narrow, and its spin splittings have had only one test against measurement (Sakano et al., arXiv:1205.3005)."}, "notes": ["The bands, and so the gap, were made self-consistent with spin–orbit coupling, with no atom moved.", "The crystal has an inversion, which with time reversal keeps every level twofold, so no band's spins are split.", "Coordinates of k are in the reciprocal axes of the conventional cell."], "caution": "The crystal's structure or ground state is in some doubt; see the notes after the results.", "values": {"r²SCAN_gap_without_the_coupling_eV": 0.47, "r²SCAN_gap_with_the_coupling_eV": 0.47, "valence_top_at": "near k = (0.98, 0.1, 0)", "conduction_bottom_at": "zone-boundary point k = (1, 0, −0.5)", "valence_spin_splitting_meV": 0, "valence_spin_splitting_coefficient_α_eV_Å": 0, "conduction_spin_splitting_meV": 0, "conduction_spin_splitting_coefficient_α_eV_Å": 0}, "structure": {"cell": {"a": 16.069, "b": 4.22, "c": 7.514, "beta": 108.08}, "sites": [["Sr", "4i", 0.1218, 0, 0.5473], ["Ca", "2a", 0, 0, 0], ["In", "4i", 0.3331, 0, 0.0019], ["As", "4i", 0.2174, 0, 0.2253], ["As", "4i", 0.4797, 0, 0.2697]], "relaxed_in": "r²SCAN+rVV10", "starting_structure": "a calculated one from the Alexandria database"}, "ground_state": {"method": "r²SCAN+rVV10", "program": "dft", "energy_above_hull_meV_per_atom": 60, "magnetic_order": "none"}, "notes_on_the_results": {"notes": ["Without the coupling, neither edge is a threefold level that lies clear of the other bands, so no split-off energy is given.", "The remaining notes are on the crystal's structure and ground state.", "In r²SCAN+rVV10, a gap as narrow as this crystal's is often half the real one, or less."]}, "run_times": {"this_property": ["r²SCAN single point, 2 runs (9 atoms): 10 s (36 k-points) and 23 s (160 k-points) on 4 vCPUs (AMD EPYC).", "r²SCAN single point with band energies (9 atoms, 96 k-points, bands at 178 k-points): 14 s on 16 vCPUs (AMD EPYC).", "r²SCAN single point with band energies, 2 runs (9 atoms, 96 k-points): 20 s (bands at 15 k-points) and 24 s (bands at 42 k-points) on 4 vCPUs (AMD EPYC).", "r²SCAN+SOC single point with band energies (9 atoms, 80 k-points, with a search for the band edges over many further k-points): 17 s on 16 vCPUs (AMD EPYC).", "Together these used 13 vCPU-minutes."]}}